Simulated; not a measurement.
{"material": "Cmcm ZrSi₂(010) on P2₁/m NbSe₃(001)", "family": "joints between two conductors", "design": {"substrate": "NbSe3", "film": "ZrSi2", "fit": 1}, "method": "One abrupt interface between two stoichiometric slabs in vacuum, at 0 K, with the film strained to the substrate. Indices are on the axes of each space group's standard setting. Each crystal was relaxed beforehand in r²SCAN+rVV10 in VASP. The learned potential PET-MAD ranked its faces and endings, and with D3 chose the arrangement, and but for magnetic metals and some other magnets set the film's thinning and inner displacements and each slab's far face, which DFT holds as they are. r²SCAN+rVV10 in our DFT code (PAW, 480 eV, dipole correction) relaxed up to 6 Å on each side of the interface, and the same atoms of each slab alone, for up to three pairs of endings. The values are those of the pair whose joined cell has the lowest energy in that DFT, once their unlike far faces are allowed for. The joined cells have the same atoms, and what one far face costs more than another is taken from single points of the same method, on slabs as wide as one repeat of the ending, which have those far faces, as the potential relaxed them, under the same top. A pair whose interface has other shares of the elements can't be compared in that way. It is placed by its work of separation less the cost of its two cuts, which is the potential's with the bare slabs' gain in DFT taken off, against a pair that differs from it in nothing else, and where two do, against the one that puts it further forward.", "check_against_measurements": {"summary": "The works were compared with published values for 30 pairs. The 6 pairs of solid elements, whose values rest on estimated surface energies, were 0.27 J/m² off (root mean square), but the 24 of a metal on a carbide, nitride or boride, mostly measured as liquid drops and then raised by 28% (the median by which the solid metals' calculated surface energies exceed their liquids' measured surface tensions), were 1.3 J/m² too high on average, and their differences hardly beat predicting none (1.15 against 1.26 J/m²). The work functions of 41 faces, nearly all of elements, were 0.31 eV off, and 0.11 eV too low on average. Works between other compounds, and the distance, are unchecked. About a fifth of the library was added after this comparison: most of its magnets, ordered alloys and semimetals, every crystal of over 24 atoms, and those with Pr, Nd or a noble gas.", "properties": {"work of separation": {"bar": "missed, with an error in a change of 1.18 J/m², against a bar of 0.45 and 1.44 for predicting no change", "least_change_taken_as_resolved": "1.45 J/m²"}, "contact potential": {"bar": "missed, with an error in a change of 0.41 eV, against a bar of 0.30 and 0.82 for predicting no change", "least_change_taken_as_resolved": "0.45 eV"}}}, "warnings": ["Nothing tests how far the two crystals would react in time, or whether this interface could be grown. Other faces, endings or oxygen contents can give very different values."], "caution": "Some of these results are doubtful; see the notes after them.", "substrate": {"formula": "NbSe3", "space_group": "P2_1/m", "lattice_lengths_A": [10.082, 3.496, 15.575], "face": "(001)", "cells_in_the_ending": 1, "outer_planes_before_relaxing": "Se, Se₂ at 0.5 Å, Nb at 1.0 Å, Nb at 2.3 Å", "on_the_relaxed_bare_face": "each element's outermost atom lies at a depth of 0.0 Å for Se and 1.4 Å for Nb", "bare_work_function_eV": 5.35}, "film": {"formula": "ZrSi2", "space_group": "Cmcm", "lattice_lengths_A": [3.682, 14.811, 3.664], "face": "(010)", "cells_in_the_ending": 1, "outer_planes_before_relaxing": "Zr, Si at 0.8 Å, Si at 2.3 Å", "on_the_relaxed_bare_face": "each element's outermost atom lies at a depth of 0.0 Å for Si and 0.7 Å for Zr", "note": "The lattice lengths are the unstrained crystal's, and the bare levels the strained film's.", "bare_work_function_eV": null}, "fit": "8 cells of ZrSi₂(010) on 3 of NbSe₃(001), with [10-1] along [100], in 105.7 Å² and 168 atoms; the film is strained by +1.0% and −3.0% in the plane and +1.0% along its normal", "values": {"work_of_separation_J_per_m2": null, "shortest_distance_across_A": 2.55, "contact_potential_eV": null}, "standard_errors": {}, "definitions": {"work_of_separation_J_per_m2": "The energy to part the interface into two relaxed slabs, with the film still strained.", "shortest_distance_across_A": "The shortest distance between an atom of the substrate and one of the film.", "contact_potential_eV": "The film's work function less the substrate's, on the bare faces that join."}, "search": ["NbSe₃ ends, before relaxing and in one cell of its face, in Se, Se₂ at 0.5 Å, Nb at 1.0 Å, Nb at 2.3 Å", "ZrSi₂ ends, before relaxing and in one cell of its face, in Zr, Si at 0.8 Å, Si at 2.3 Å"], "other_endings": null, "bonding": "shortest distance across 2.55 Å (Zr–Se, the film's atom first); contacts within 1.17 times their covalent radii and 0.7 Å of both atoms' shortest: Zr–Se 15.1 per nm² at 2.55–3.35 Å, Zr–Nb 0.9 per nm² at 3.15 Å", "structure": {"cell_A": [[0.0, 10.082, 0.0], [-10.488, 0.0, 0.0], [0.0, 0.0, 40.96]], "symbols": "Se Se Se Nb Nb Se Se Se Se Se Se Nb Nb Se Se Se Se Se Se Nb Nb Se Se Se Se Se Se Nb Nb Se Se Se Se Se Se Nb Nb Se Se Se Se Se Se Nb Nb Se Se Se Se Se Se Nb Nb Se Se Se Se Se Se Nb Nb Se Se Se Se Se Se Nb Nb Se Se Se Si Si Zr Si Si Zr Si Si Zr Si Si Zr Si Si Zr Si Si Zr Si Si Zr Si Si Zr Si Si Zr Si Si Zr Si Si Zr Si Si Zr Si Si Zr Si Si Zr Si Si Zr Si Si Zr Si Si Zr Si Si Zr Si Si Zr Si Si Zr Si Si Zr Si Si Zr Si Si Zr Si Si Zr Si Si Zr Si Si Zr Si Si Zr Si Si Zr Si Si Zr Si Si Zr Si Si Zr Si Si Zr", "substrate_atoms": 72, "positions_from_the_learned_potential_A": [[-4.37, 0.15, 6.67], [-6.12, 3.09, 6.95], [-4.37, 6.8, 6.88], [-6.12, 8.57, 7.7], [-4.37, 2.07, 8.67], [-6.12, 4.03, 9.08], [-4.37, 7.43, 9.32], [-6.11, 0.34, 9.57], [-4.37, 2.26, 11.39], [-4.37, 8.71, 11.8], [-6.12, 5.86, 11.96], [-6.12, 0.52, 12.42], [-4.37, 6.75, 13.73], [-4.37, 1.4, 14.18], [-6.12, 4.78, 14.19], [-6.12, 8.59, 14.48], [-4.36, 6.84, 16.46], [-4.36, 0.45, 16.65], [-6.18, 3.82, 16.52], [-6.23, 8.65, 17.27], [-4.38, 4.7, 18.18], [-4.36, 9.41, 19.02], [-6.12, 6.42, 19.19], [-6.09, 2.96, 19.25], [-0.87, 0.15, 6.67], [-2.62, 3.09, 6.95], [-0.88, 6.8, 6.88], [-2.62, 8.57, 7.7], [-0.87, 2.07, 8.67], [-2.62, 4.03, 9.08], [-0.87, 7.43, 9.32], [-2.62, 0.34, 9.57], [-0.87, 2.26, 11.39], [-0.87, 8.71, 11.8], [-2.62, 5.86, 11.96], [-2.62, 0.52, 12.42], [-0.87, 6.75, 13.73], [-0.87, 1.4, 14.18], [-2.62, 4.78, 14.19], [-2.62, 8.59, 14.48], [-0.85, 6.76, 16.48], [-0.85, 0.45, 16.62], [-2.61, 3.76, 16.54], [-2.5, 8.66, 17.26], [-0.87, 4.57, 18.31], [-0.79, 9.37, 19.31], [-2.6, 6.48, 19.19], [-2.81, 3.14, 19.49], [-7.86, 0.15, 6.67], [-9.61, 3.09, 6.95], [-7.87, 6.8, 6.88], [-9.61, 8.57, 7.7], [-7.87, 2.07, 8.67], [-9.61, 4.03, 9.08], [-7.86, 7.43, 9.32], [-9.61, 0.34, 9.57], [-7.87, 2.26, 11.39], [-7.87, 8.71, 11.8], [-9.61, 5.86, 11.96], [-9.61, 0.52, 12.42], [-7.87, 6.75, 13.73], [-7.87, 1.4, 14.18], [-9.61, 4.78, 14.19], [-9.61, 8.59, 14.48], [-7.89, 6.74, 16.5], [-7.88, 0.44, 16.64], [-9.65, 3.69, 16.59], [-9.6, 8.65, 17.3], [-7.98, 4.56, 18.32], [-7.88, 9.26, 19.33], [-9.65, 6.37, 19.16], [-9.75, 2.98, 19.69], [-8.08, 6.49, 34.29], [-8.07, 3.96, 34.29], [-6.76, 5.22, 32.1], [-9.38, 5.23, 31.33], [-5.45, 6.48, 29.78], [-8.07, 6.48, 28.96], [-6.76, 7.74, 26.81], [-6.76, 5.22, 26.81], [-8.07, 3.98, 24.68], [-8.07, 6.49, 23.78], [-6.74, 5.25, 22.27], [-6.78, 7.76, 21.49], [-8.08, 1.45, 34.29], [-8.07, 9.0, 34.29], [-6.76, 0.18, 32.1], [-9.38, 0.19, 31.33], [-5.45, 1.44, 29.78], [-8.07, 1.44, 28.96], [-6.76, 2.7, 26.81], [-6.76, 0.18, 26.81], [-8.08, 8.98, 24.66], [-8.06, 1.41, 23.96], [-6.8, 0.19, 22.3], [-6.78, 2.73, 21.72], [-5.45, 3.97, 34.29], [-5.45, 1.44, 34.29], [-4.14, 2.7, 32.1], [-6.76, 2.71, 31.33], [-2.83, 3.96, 29.78], [-5.45, 3.96, 28.96], [-4.14, 5.22, 26.81], [-4.14, 2.7, 26.81], [-5.44, 1.44, 24.67], [-5.45, 3.99, 23.86], [-4.15, 2.72, 22.36], [-4.11, 5.2, 21.32], [-2.83, 6.49, 34.29], [-2.83, 3.96, 34.29], [-1.52, 5.22, 32.1], [-4.14, 5.23, 31.33], [-0.21, 6.48, 29.78], [-2.83, 6.48, 28.96], [-1.52, 7.74, 26.81], [-1.51, 5.22, 26.81], [-2.83, 3.97, 24.66], [-2.86, 6.48, 23.77], [-1.49, 5.24, 22.32], [-1.53, 7.73, 21.47], [-5.45, 9.01, 34.29], [-5.45, 6.48, 34.29], [-4.14, 7.75, 32.1], [-6.76, 7.75, 31.33], [-2.83, 9.0, 29.78], [-5.45, 9.0, 28.96], [-4.14, 0.18, 26.81], [-4.14, 7.74, 26.81], [-5.45, 6.49, 24.66], [-5.45, 8.99, 23.78], [-4.15, 7.74, 22.22], [-4.17, 0.19, 21.59], [-2.83, 1.45, 34.29], [-2.83, 9.0, 34.29], [-1.52, 0.18, 32.1], [-4.14, 0.19, 31.33], [-0.21, 1.44, 29.78], [-2.83, 1.44, 28.96], [-1.52, 2.7, 26.81], [-1.51, 0.18, 26.81], [-2.83, 8.99, 24.65], [-2.82, 1.43, 23.84], [-1.56, 0.19, 22.25], [-1.44, 2.74, 21.65], [-0.21, 3.97, 34.29], [-0.2, 1.44, 34.29], [-9.39, 2.7, 32.1], [-1.52, 2.71, 31.33], [-8.07, 3.96, 29.78], [-0.21, 3.96, 28.96], [-9.38, 5.22, 26.81], [-9.38, 2.7, 26.81], [-0.21, 1.43, 24.69], [-0.21, 3.98, 23.9], [-9.35, 2.66, 22.49], [-9.39, 5.14, 21.53], [-0.21, 9.01, 34.29], [-0.2, 6.48, 34.29], [-9.39, 7.75, 32.1], [-1.52, 7.75, 31.33], [-8.07, 9.0, 29.78], [-0.21, 9.0, 28.96], [-9.38, 0.18, 26.81], [-9.38, 7.74, 26.81], [-0.21, 6.51, 24.64], [-0.21, 9.02, 23.76], [-9.4, 7.75, 22.24], [-9.42, 0.21, 21.42]], "relaxed_positions_A": [[-4.37, 0.15, 6.67], [-6.12, 3.09, 6.95], [-4.37, 6.8, 6.88], [-6.12, 8.57, 7.7], [-4.37, 2.07, 8.67], [-6.12, 4.03, 9.08], [-4.37, 7.43, 9.32], [-6.11, 0.34, 9.57], [-4.37, 2.26, 11.39], [-4.37, 8.71, 11.8], [-6.12, 5.86, 11.96], [-6.12, 0.52, 12.42], [-4.37, 6.75, 13.73], [-4.37, 1.4, 14.18], [-6.12, 4.78, 14.19], [-6.12, 8.59, 14.48], [-4.36, 6.88, 16.48], [-4.34, 0.39, 16.8], [-6.16, 3.77, 16.53], [-6.28, 8.59, 17.31], [-4.43, 4.74, 18.19], [-4.34, 9.4, 19.05], [-6.12, 6.46, 19.23], [-6.03, 2.99, 19.31], [-0.87, 0.15, 6.67], [-2.62, 3.09, 6.95], [-0.88, 6.8, 6.88], [-2.62, 8.57, 7.7], [-0.87, 2.07, 8.67], [-2.62, 4.03, 9.08], [-0.87, 7.43, 9.32], [-2.62, 0.34, 9.57], [-0.87, 2.26, 11.39], [-0.87, 8.71, 11.8], [-2.62, 5.86, 11.96], [-2.62, 0.52, 12.42], [-0.87, 6.75, 13.73], [-0.87, 1.4, 14.18], [-2.62, 4.78, 14.19], [-2.62, 8.59, 14.48], [-0.82, 6.73, 16.47], [-0.83, 0.47, 16.72], [-2.57, 3.84, 16.59], [-2.41, 8.6, 17.31], [-0.7, 4.61, 18.33], [-0.74, 9.43, 19.33], [-2.55, 6.47, 19.2], [-2.73, 3.21, 19.43], [-7.86, 0.15, 6.67], [-9.61, 3.09, 6.95], [-7.87, 6.8, 6.88], [-9.61, 8.57, 7.7], [-7.87, 2.07, 8.67], [-9.61, 4.03, 9.08], [-7.86, 7.43, 9.32], [-9.61, 0.34, 9.57], [-7.87, 2.26, 11.39], [-7.87, 8.71, 11.8], [-9.61, 5.86, 11.96], [-9.61, 0.52, 12.42], [-7.87, 6.75, 13.73], [-7.87, 1.4, 14.18], [-9.61, 4.78, 14.19], [-9.61, 8.59, 14.48], [-7.87, 6.72, 16.48], [-7.87, 0.48, 16.73], [-9.59, 3.63, 16.6], [-9.6, 8.6, 17.3], [-7.93, 4.59, 18.35], [-7.89, 9.37, 19.31], [-9.6, 6.4, 19.2], [-9.63, 2.95, 19.6], [-8.13, 6.46, 34.35], [-8.12, 3.93, 34.35], [-6.82, 5.2, 32.17], [-9.44, 5.2, 31.39], [-5.5, 6.45, 29.84], [-8.13, 6.46, 29.02], [-6.81, 7.72, 26.87], [-6.81, 5.19, 26.87], [-8.11, 3.95, 24.73], [-8.12, 6.46, 23.84], [-6.78, 5.23, 22.3], [-6.84, 7.75, 21.55], [-8.13, 1.42, 34.35], [-8.12, 8.97, 34.35], [-6.82, 0.16, 32.17], [-9.44, 0.16, 31.39], [-5.5, 1.41, 29.84], [-8.13, 1.41, 29.02], [-6.81, 2.67, 26.87], [-6.81, 0.15, 26.87], [-8.14, 8.97, 24.72], [-8.1, 1.39, 23.97], [-6.84, 0.18, 22.31], [-6.86, 2.73, 21.71], [-5.51, 3.94, 34.35], [-5.5, 1.41, 34.35], [-4.19, 2.68, 32.17], [-6.81, 2.68, 31.39], [-2.88, 3.93, 29.84], [-5.5, 3.93, 29.02], [-4.19, 5.19, 26.87], [-4.19, 2.67, 26.87], [-5.49, 1.41, 24.73], [-5.5, 3.95, 23.88], [-4.2, 2.68, 22.36], [-4.18, 5.15, 21.3], [-2.88, 6.46, 34.35], [-2.88, 3.93, 34.35], [-1.57, 5.2, 32.17], [-4.19, 5.2, 31.39], [-0.26, 6.45, 29.84], [-2.88, 6.46, 29.02], [-1.57, 7.72, 26.87], [-1.57, 5.19, 26.87], [-2.88, 3.94, 24.71], [-2.91, 6.46, 23.8], [-1.55, 5.2, 22.33], [-1.58, 7.7, 21.48], [-5.51, 8.98, 34.35], [-5.5, 6.45, 34.35], [-4.19, 7.72, 32.17], [-6.81, 7.72, 31.39], [-2.88, 8.97, 29.84], [-5.5, 8.98, 29.02], [-4.19, 0.15, 26.87], [-4.19, 7.72, 26.87], [-5.5, 6.46, 24.72], [-5.51, 8.97, 23.83], [-4.21, 7.69, 22.24], [-4.22, 0.14, 21.67], [-2.88, 1.42, 34.35], [-2.88, 8.97, 34.35], [-1.57, 0.16, 32.17], [-4.19, 0.16, 31.39], [-0.26, 1.41, 29.84], [-2.88, 1.41, 29.02], [-1.57, 2.67, 26.87], [-1.57, 0.15, 26.87], [-2.88, 8.96, 24.71], [-2.87, 1.4, 23.88], [-1.6, 0.15, 22.26], [-1.53, 2.7, 21.66], [-0.26, 3.94, 34.35], [-0.26, 1.41, 34.35], [-9.44, 2.68, 32.17], [-1.57, 2.68, 31.39], [-8.12, 3.93, 29.84], [-0.26, 3.93, 29.02], [-9.44, 5.19, 26.87], [-9.43, 2.67, 26.87], [-0.26, 1.4, 24.74], [-0.26, 3.95, 23.93], [-9.44, 2.62, 22.48], [-9.43, 5.14, 21.58], [-0.26, 8.98, 34.35], [-0.26, 6.45, 34.35], [-9.44, 7.72, 32.17], [-1.57, 7.72, 31.39], [-8.12, 8.97, 29.84], [-0.26, 8.98, 29.02], [-9.44, 0.15, 26.87], [-9.43, 7.72, 26.87], [-0.26, 6.47, 24.69], [-0.27, 8.99, 23.82], [-9.45, 7.72, 22.3], [-9.46, 0.17, 21.45]], "largest_force_eV_per_A": 0.058}, "notes_on_the_results": {"warnings": ["Alone, the slab of ZrSi₂ has rearranged, moving an atom of Si by 1.5 Å. Its bare levels are that slab's, and the work is measured against it.", "The pairs of endings don't all have the same shares of the elements at their interfaces. Between those that differ, the true order depends on the elements' chemical potentials, which the ranking leaves out.", "The comparison with measurements ranked the pairs of endings by their works of separation less the learned potential's costs of cutting their faces, and wasn't repeated with this ranking."], "why_null": "Values of other_endings, bare_work_function_eV, work_of_separation_J_per_m2 and contact_potential_eV that aren't known to be sound are left out."}, "run_times": ["structure search with the learned potential PET-MAD and D3 (168 atoms): 338 s on 16 vCPUs (AMD EPYC).", "r²SCAN+rVV10 relaxation of a slab in our DFT code, 7 runs (72 to 168 atoms): 63 to 865 s each on 16 vCPUs (Intel Xeon).", "r²SCAN+rVV10 single point of a slab in our DFT code, 6 runs (72 to 168 atoms): 110 to 756 s each on 16 vCPUs (Intel Xeon).", "r²SCAN+rVV10 single point of a slab in our DFT code (168 atoms): 214 s on 60 vCPUs (Intel Xeon).", "r²SCAN+rVV10 single points of two or three slabs that differ in their far faces, for the ranking, in our DFT code (24 to 48 atoms): 374 s on 16 vCPUs (Intel Xeon)."]}